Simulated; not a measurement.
{"formula": "C7H6ClN5", "space_group": "P2_1/c", "property": "effective masses", "method": {"name": "r²SCAN+rVV10 without spin–orbit coupling or phonons, as the bare bands' conductivity masses, averaged over each edge's carriers at 300 K", "program": "The DFT code and BoltzTraP2 26.3.1"}, "notes": ["A carrier's mass is the harmonic mean over directions.", "The distance to the next band is the least at one k-point, among the states within 0.1 eV of the edge.", "Values are capped at 50 mₑ. A heavier mass is only rough, and the interpolation's noise can make it far too light.", "Coordinates of k are in the reciprocal axes of the conventional cell.", "The remaining notes are on the crystal's structure and ground state.", "In a crystal of molecules, the gap in r²SCAN+rVV10 was typically 35 to 45% narrower than by G₀W₀ in our tests."], "structure": {"cell": {"a": 10.248, "b": 7.495, "c": 11.47, "beta": 113.03}, "sites": [["C", "4e", 0.1052, 0.0257, 0.2134], ["C", "4e", 0.1396, 0.1168, 0.1238], ["C", "4e", 0.1733, 0.634, 0.7625], ["C", "4e", 0.2429, 0.0495, 0.0848], ["C", "4e", 0.2718, 0.7051, 0.72], ["C", "4e", 0.3064, 0.6138, 0.6311], ["C", "4e", 0.3633, 0.2063, 0.5118], ["H", "4e", 0.0261, 0.0799, 0.2444], ["H", "4e", 0.1493, 0.7032, 0.8346], ["H", "4e", 0.3223, 0.6691, 0.2575], ["H", "4e", 0.3835, 0.6663, 0.5971], ["H", "4e", 0.3721, 0.1146, 0.6827], ["H", "4e", 0.4643, -0.0088, 0.6088], ["N", "4e", 0.2829, 0.0558, 0.8913], ["N", "4e", 0.2855, 0.1417, -0.0025], ["N", "4e", 0.3532, 0.1541, 0.8455], ["N", "4e", 0.3908, 0.0863, 0.6036], ["N", "4e", 0.4053, 0.1982, 0.4153], ["Cl", "4e", 0.0538, 0.1867, 0.5597]], "relaxed_in": "r²SCAN+rVV10", "starting_structure": "a measured one from the Crystallography Open Database"}, "values": {"electron_mass_mₑ": 4.3, "electron_masses_by_direction_mₑ": {"at 6° from c": 2.5, "along b": 6.6, "at 6° from the normal to the bc plane": 7.1}, "electron_density_of_states_mass_mₑ": 4.9, "effective_density_of_conduction_states_at_300_K_per_cm3": 2.7e+20, "conduction_bottom_at": "zone-boundary point k = (0.5, 0, 0)", "distance_to_the_next_conduction_band_eV": 0.0, "hole_mass_mₑ": 12, "hole_masses_by_direction_mₑ": {"at 5° from [101]": 7.7, "along b": 10, "at 2° from [10−1]": "over 50"}, "hole_density_of_states_mass_mₑ": 11, "effective_density_of_valence_states_at_300_K_per_cm3": 9.6e+20, "valence_top_at": "near k = (0.02, 0.44, −0.03)", "distance_to_the_next_valence_band_eV": 0.0}, "ground_state": {"method": "r²SCAN+rVV10", "program": "dft", "energy_above_hull_meV_per_atom": 329, "magnetic_order": "none"}, "notes_on_the_results": {"notes": ["Holes, whose edge lies at a point near k = (0.02, 0.44, −0.03): 7.67 mₑ at 5° from [101], 10.1 along b and 80 at 2° from [10−1], with a harmonic mean of 12.4. Their density-of-states mass, with all bands and valleys, is 11.3 mₑ. At the edge's own wavevector, the next band lies 0.01 eV lower. Among the states within 0.1 eV of the edge, that vertical distance falls to zero.", "The remaining notes are on the crystal's structure and ground state.", "Its volume ends 10% smaller than in the measured structure from which it began. The calculation leaves out thermal and zero-point expansion."], "on_the_method": {"known_error": "We have no test on crystals of molecules or on bands as narrow as its electrons' and holes', whose masses depend strongly on the functional, and whose real carriers often hop as small polarons."}}, "run_times": {"this_property": ["r²SCAN+rVV10 single point with band energies, 7 runs (76 atoms, 18 k-points): from 17 s (bands at 2 k-points) to 3.5 min (bands at 320 k-points) on 16 vCPUs (Intel Xeon), summing to 9.1 min.", "BoltzTraP2, band interpolation and Boltzmann transport (76 atoms, 12 bands, 475 irreducible k-points): 13 s on 4 vCPUs (AMD EPYC).", "Together these used 2.4 vCPU-hours."]}}